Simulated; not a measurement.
{"subject": "Segregation of P in place of Si to the (103)[010] symmetric tilt boundary of MoSi2 (C11b)", "series": ["Guests in place of Si at the (103)[010] symmetric tilt boundary of MoSi2 (C11b), in which the guest changes", "P in place of Si at the grain boundaries of MoSi2 (C11b), in which the boundary changes"], "method": "Plane-wave PAW r²SCAN, at a cutoff of 450 eV, with no spin–orbit coupling, zero-point energy or entropy. The periodic cell has 180 sites and one guest for every 0.99 nm² of the boundary, 10.1 Å from its images. Its size is fixed, and its second boundary, whose atoms are held, is 12.1 Å away. The learned potential PET-MAD proposed forms at the boundary from 36 starts. r²SCAN relaxed 4 of those forms, mostly the likeliest to be lowest. The perfect crystal, in a cell of 81 sites, was searched likewise. Throughout, the perfect crystal included, the guest replaces one Si atom. It may prefer another sort of site, which isn't compared here. A guest beside a vacancy wasn't tried, and a large one may lie lower there. Relaxations ran to 0.015 eV/Å, looser than the program's default, on 4 k-points with a Gaussian smearing of 0.25 eV. Each energy is a single point on 24 k-points, at a smearing of 0.15 eV, with a search for lower electronic states, extrapolated to no smearing. In those the program solves a few k-points and interpolates to the rest, which isn't its default, and the search's trials take a coarser mesh. The other cells' meshes are about as dense. The other methods are such single points on r²SCAN's lowest structures, scaled to their own volume of MoSi2: PBEsol (300 eV, lengths × 0.9978) and RPBE (300 eV, lengths × 1.0101). Neighbours are an element's atoms up to 1.25 times as far as its nearest. A segregation energy is a form's energy less that of the guest's lowest form in the perfect crystal, so a negative one means that the boundary binds it. The perfect crystal's lowest form was also relaxed in r²SCAN in a cell of 432 sites. That changes its lowest energy by -0.05 eV in r²SCAN, -0.05 eV in PBEsol and -0.05 eV in RPBE, and the segregation energies count from there. Whether the guest would dissolve or precipitate isn't tested.", "known_errors": "In our tests on 6 cases in conducting compounds, twice the area moved the lowest segregation energy by 0.03 eV on average (3% of the mean size, and at most 0.05 eV), and the change in the work of separation by 0.02 eV on average (2% of the mean size, and at most 0.03 eV). Harder searches on other potentials found a form over 0.05 eV lower, in the bulk or at the boundary, in 1 of 20 random cases, and on the faces in 1 of 20. The wider cells were of NiAl, RuAl and TiN, the searches were in those, ZrN and TaN, and neither had a silicide or an antisite. In MoSi2 and WSi2 a defect's energy can converge slowly with the cell's size. So a weak binding's sign may differ at a lower coverage. ", "lab_check": "Too few measurements could be compared to pass or fail our segregation energies in conducting compounds. Against the only one, a loosely measured free energy in NiAl, r²SCAN bound the guest too strongly, by 438% of the measured size.", "clean_boundary": {"method": "r²SCAN", "crystal": "C11b", "disorientation_deg": 78.4, "energy_J_m2": 0.788, "excess_volume_A": -0.0, "work_of_separation_J_m2": 4.03, "roomiest_hole_radius_A": 1.75, "roomiest_hole_radius_in_the_bulk_A": 1.73, "repeat_in_coincidence_cells": 1, "found_by": "A search of 3,470 trials on interatomic potentials, ranked by the learned PET-MAD, varied the grains' slide, the boundary's number of atoms and its repeat, at the crystal's composition. r²SCAN relaxed the lowest candidates, and this is the lowest of those that ended soundly, or the simplest that ties with it."}, "in_the_perfect_crystal": [{"form": "in place of Si", "r²SCAN": {"site_without_the_guest": {"neighbours": "9 Si at a mean 2.88 Å and 5 Mo at a mean 2.60 Å", "Voronoi_volume_A3": 13.4}, "guest_to_neighbours_A": {"Mo": [2.56, 2.56, 2.56, 2.56, 2.63], "Si": [2.59, 2.67, 2.67, 2.67, 2.67, 3.22, 3.22, 3.22, 3.22]}, "guest_Voronoi_volume_A3": 13.4, "largest_move_of_the_host_A": 0.05, "guest_Bader_charge_e": -0.76}}], "at_the_boundary": [{"form": "in place of Si, on the plane", "such_places_per_nm2": 5.04, "r²SCAN": {"site_without_the_guest": {"neighbours": "4 Mo at a mean 2.61 Å and 10 Si at a mean 2.85 Å", "Voronoi_volume_A3": 13.5}, "guest_to_neighbours_A": {"Mo": [2.53, 2.53, 2.62, 2.62], "Si": [2.62, 2.62, 2.65, 2.65, 2.72, 2.72, 3.18, 3.18, 3.2, 3.2]}, "guest_Voronoi_volume_A3": 13.6, "largest_move_of_the_host_A": 0.05, "guest_Bader_charge_e": -0.79, "segregation_energy_eV": 0.01}}, {"form": "in place of Si, 2.0 Å from the plane", "such_places_per_nm2": 10.09, "r²SCAN": {"site_without_the_guest": {"neighbours": "9 Si at a mean 2.87 Å and 5 Mo at a mean 2.61 Å", "Voronoi_volume_A3": 13.3}, "guest_to_neighbours_A": {"Mo": [2.53, 2.54, 2.57, 2.59, 2.62], "Si": [2.59, 2.66, 2.66, 2.67, 2.67, 3.19, 3.21, 3.21, 3.22]}, "guest_Voronoi_volume_A3": 13.3, "largest_move_of_the_host_A": 0.05, "guest_Bader_charge_e": -0.75, "segregation_energy_eV": 0.13}}, {"form": "in place of Si, 2.0 Å from the plane", "such_places_per_nm2": 10.09, "r²SCAN": {"site_without_the_guest": {"neighbours": "8 Si at a mean 2.83 Å and 5 Mo at a mean 2.61 Å", "Voronoi_volume_A3": 13.3}, "guest_to_neighbours_A": {"Mo": [2.54, 2.56, 2.56, 2.56, 2.62], "Si": [2.6, 2.64, 2.66, 2.67, 2.67, 3.21, 3.21, 3.22]}, "guest_Voronoi_volume_A3": 13.3, "largest_move_of_the_host_A": 0.07, "guest_Bader_charge_e": -0.74, "segregation_energy_eV": 0.18}}, {"form": "in place of Si, on the plane", "such_places_per_nm2": 5.04, "r²SCAN": {"site_without_the_guest": {"neighbours": "6 Si at a mean 2.82 Å and 6 Mo at a mean 2.60 Å", "Voronoi_volume_A3": 13.4}, "guest_to_neighbours_A": {"Mo": [2.49, 2.49, 2.55, 2.55, 2.68, 2.68], "Si": [2.58, 2.58, 2.74, 2.74, 3.22, 3.22]}, "guest_Voronoi_volume_A3": 13.3, "largest_move_of_the_host_A": 0.05, "guest_Bader_charge_e": -0.8, "segregation_energy_eV": 0.27}}], "lowest_form": {"segregation_energy_eV": {"r²SCAN": 0.01, "PBEsol": 0.05, "RPBE": 0.02}, "agreement": "In r²SCAN, PBEsol and RPBE the value is within 0.05 eV of zero."}, "cohesion": {"method": "The cell is parted at the weakest cut that was found for the clean boundary (others may be as weak) by 13 Å of vacuum, with a dipole correction, and relaxed. The change in the work of separation is the guest's energy on the faces less that in its lowest form at the boundary (Rice and Wang's measure), so a positive one strengthens it and a negative one embrittles it. This is ideal brittle parting, with no plasticity, and it matters only as far as the guest gathers there. r²SCAN relaxed 3 of the potential's forms on the faces.", "lab_check": "Too few measurements could be compared to pass or fail our changes to cohesion in conducting compounds. r²SCAN had the right sign for 0 of 2 guests that mechanical tests find to strengthen NiAl's boundaries, or for 2 of 2 with the guest left where the cut finds it. No other compound was checked.", "with_the_guest_in_its_lowest_form_on_or_just_under_either_face": {"form": "in place of Si, in the outermost plane of a face that ends in Mo and Si", "r²SCAN": {"site_without_the_guest": {"neighbours": "5 Si at a mean 2.89 Å and 4 Mo at a mean 2.61 Å"}, "guest_to_neighbours_A": {"Mo": [2.48, 2.48, 2.6, 2.6], "Si": [2.53, 2.84, 2.84]}, "largest_move_of_the_host_A": 0.05, "guest_Bader_charge_e": -0.74, "change_in_work_function_eV": -0.03, "segregation_energy_eV": -0.88}, "change_in_work_of_separation_eV_per_guest": {"r²SCAN": -0.89, "PBEsol": -0.82, "RPBE": -0.87}, "at_this_coverage": {"r²SCAN": {"J_m2": -0.14, "percent_of_the_clean_work": -3.6}}, "agreement": "The methods agree on the sign. In r²SCAN, PBEsol and RPBE it lowers the work of separation of the boundary. They span 0.07 eV, or 8% of the largest."}, "with_the_guest_left_where_that_cut_finds_it": {"form": "in place of Si, in the outermost plane of a face that ends in Mo and Si", "r²SCAN": {"site_without_the_guest": {"neighbours": "3 Mo at a mean 2.55 Å and 5 Si at a mean 2.73 Å"}, "guest_to_neighbours_A": {"Mo": [2.42, 2.43, 2.59], "Si": [2.54, 2.55, 2.84, 2.85, 3.03]}, "largest_move_of_the_host_A": 0.06, "guest_Bader_charge_e": -0.7, "change_in_work_function_eV": 0.0, "segregation_energy_eV": -0.72}, "change_in_work_of_separation_eV_per_guest": {"r²SCAN": -0.73, "PBEsol": -0.67, "RPBE": -0.71}, "at_this_coverage": {"r²SCAN": {"J_m2": -0.12, "percent_of_the_clean_work": -2.9}}, "agreement": "The methods agree on the sign. In r²SCAN, PBEsol and RPBE it lowers the work of this parting, which isn't the easiest. They span 0.06 eV, or 8% of the largest."}}, "structure": {"about": "The lowest form at the boundary, relaxed in r²SCAN, in Å, from the guest outwards. The boundary is normal to z.", "cell": [[8.004, 6.192, 0.0], [-8.004, 6.192, 0.0], [0.0, 0.0, 24.246]], "atoms": "P 0.00 0.00 0.00; Mo 1.58 1.98 0.00; Mo -1.58 1.98 0.00; Mo 0.04 -1.68 -2.00; Mo -0.04 -1.68 2.00; Si -1.60 0.37 -2.04; Si 1.60 0.37 2.05; Si 1.65 0.37 -2.05; Si -1.65 0.37 2.05; Si 1.63 -2.18 0.00; Si -1.63 -2.18 0.00; Si 0.02 2.44 -2.03; Si -0.02 2.45 2.04; Si -3.20 -0.02 0.00; Si 3.20 -0.02 0.00; Si 0.00 4.01 0.00; Mo 0.02 0.78 -4.03; Mo -0.02 0.78 4.04; Mo -3.16 -1.70 -2.03; Mo 3.16 -1.70 2.03; Mo 0.00 -4.17 0.00; Mo 3.24 -1.70 -2.02; Mo -3.24 -1.70 2.02; Si 3.18 2.44 2.02; Si -3.18 2.44 -2.02; Si -1.58 -1.27 -4.03; Si 1.57 -1.27 4.03; Si 3.22 2.44 -2.02; Si -3.22 2.44 2.02; Si 1.62 -1.27 -4.03; Si -1.62 -1.27 4.03; Si 1.58 -3.75 2.02; Si -1.58 -3.75 -2.02; Si 1.62 -3.75 -2.02; Si -1.62 -3.75 2.02; Mo -1.56 4.49 -2.02; Mo 1.56 4.49 2.02; Mo 1.64 4.49 -2.02; Mo -1.64 4.49 2.02; Si -1.58 2.83 -4.06; Si 1.58 2.83 4.06; Mo 4.79 2.01 0.00; Mo -4.79 2.01 0.00; Mo -3.18 0.78 -4.04; Mo 3.18 0.78 4.04; Si 4.78 0.36 2.02; Si -4.78 0.36 -2.02; Si 1.63 2.83 -4.06; Si -1.63 2.84 4.06; Mo 3.23 0.78 -4.04; Mo -3.23 0.78 4.04; Si 4.83 0.36 -2.02; Si -4.83 0.36 2.02; Si 0.02 -3.36 -4.05; Si -0.02 -3.35 4.05; Si 4.80 -2.17 0.00; Si -4.80 -2.17 0.00; Si 0.02 -0.88 -6.08; Si -0.03 -0.88 6.08; Si 3.18 -3.36 4.06; Si -3.18 -3.36 -4.06; Si -0.02 -5.83 2.02; Si 0.02 -5.83 -2.02; Si 3.23 -3.36 -4.06; Si -3.23 -3.36 4.06; Si 0.02 4.92 -4.03; Si -0.02 4.92 4.03; Si -1.58 1.21 -6.05; Si 1.58 1.21 6.05; Si 1.63 1.21 -6.05; Si -1.63 1.21 6.05; Si 4.78 -1.27 4.03; Si -4.78 -1.27 -4.03; Si -6.40 -0.01 0.00; Si 6.40 -0.01 0.00; Si 4.83 -1.27 -4.03; Si -4.83 -1.27 4.03; Mo 0.02 3.26 -6.06; Mo -0.02 3.26 6.06; Mo -1.58 -2.93 -6.06; Mo 1.58 -2.93 6.06; Si 3.18 -0.88 6.08; Si -3.18 -0.88 -6.08; Mo 1.62 -2.93 -6.06; Mo -1.62 -2.93 6.06; Si 3.23 -0.88 -6.08; Si -3.23 -0.88 6.08; Mo -3.18 3.26 -6.06; Mo 3.18 3.26 6.06; Mo 6.38 0.78 4.04; Mo -6.38 0.78 -4.04; Mo 3.23 3.26 -6.06; Mo -3.23 3.26 6.06; Mo 6.43 0.78 -4.04; Mo -6.43 0.78 4.04; Si -4.78 1.21 -6.05; Si 4.78 1.21 6.05; Si 4.83 1.21 -6.05; Si -4.83 1.21 6.05; Si 0.03 -4.99 -6.05; Si -0.03 -4.98 6.05; Mo -1.58 -0.45 -8.08; Mo 1.58 -0.45 8.08; Si 0.02 1.60 -8.09; Si -0.02 1.60 8.10; Mo 1.62 -0.45 -8.08; Mo -1.63 -0.45 8.08; Si 0.02 -2.50 -8.07; Si -0.03 -2.50 8.07; Si -3.18 1.60 -8.09; Si 3.18 1.60 8.09; Si 6.38 -0.88 6.08; Si -6.38 -0.88 -6.08; Si 3.22 1.60 -8.09; Si -3.23 1.60 8.09; Si 6.43 -0.88 -6.08; Si -6.43 -0.88 6.08; Si -1.58 3.69 -8.07; Si 1.58 3.69 8.07; Si 1.63 3.69 -8.07; Si -1.63 3.69 8.07; Si 3.18 -2.50 8.07; Si -3.18 -2.50 -8.07; Si 3.23 -2.50 -8.07; Si -3.23 -2.50 8.07; Mo 4.78 -0.45 8.08; Mo -4.78 -0.45 -8.08; Mo 4.83 -0.45 -8.08; Mo -4.83 -0.45 8.08; Si 1.58 -4.59 8.09; Si -1.58 -4.59 -8.09; Si 1.62 -4.59 -8.09; Si -1.62 -4.59 8.09; Mo 0.02 5.74 -8.08; Mo -0.03 5.75 8.08; Si 0.02 -0.03 -10.10; Si -0.02 -0.03 10.10; Mo 1.56 2.03 10.10; Mo -1.56 2.03 -10.10; Mo 1.64 2.03 -10.10; Mo -1.64 2.03 10.10; Si -1.58 -2.11 -10.10; Si 1.58 -2.11 10.10; Si 1.62 -2.11 -10.10; Si -1.62 -2.11 10.10; Si 3.18 -0.03 10.10; Si -3.18 -0.03 -10.10; Si 3.22 -0.03 -10.10; Si -3.23 -0.03 10.10; Si 0.02 4.08 -10.10; Si -0.02 4.08 10.10; Mo 0.04 -4.17 -10.10; Mo -0.04 -4.17 10.10; Mo 4.76 2.03 10.10; Mo -4.76 2.03 -10.10; Si 4.78 -2.11 10.10; Si -4.78 -2.11 -10.10; Mo 4.84 2.03 -10.10; Mo -4.84 2.03 10.10; Si 4.82 -2.11 -10.10; Si -4.82 -2.11 10.10; Si 6.38 -0.03 10.10; Si -6.38 -0.03 -10.10; Si 6.43 -0.03 -10.10; Si -6.43 -0.03 10.10; Si 1.60 0.34 -12.12; Si -1.60 0.34 -12.12; Mo 0.00 -1.68 -12.12; Si 0.00 2.50 -12.12; Mo 3.20 -1.68 -12.12; Mo -3.20 -1.68 -12.12; Si 1.60 -3.69 -12.12; Si -1.60 -3.69 -12.12; Si 3.20 2.50 -12.12; Si -3.20 2.50 -12.12; Mo 1.60 4.51 -12.12; Mo -1.60 4.51 -12.12; Si 4.80 0.34 -12.12; Si -4.80 0.34 -12.12; Si 0.00 -5.86 -12.12"}, "run_times": ["relaxations with the learned potential PET-MAD, which propose the guest's sites, 3 runs (81 to 180 atoms): 51 to 280 s each on 16 vCPUs (AMD EPYC, Intel Xeon).", "r²SCAN relaxation, 14 runs (81 to 180 atoms): 46 to 846 s each on 8 vCPUs (AMD EPYC, Intel Xeon).", "r²SCAN single point, with a search for lower electronic states, in the DFT code, 4 runs (81 atoms): 222 to 302 s each on 8 vCPUs (AMD EPYC).", "PBEsol stresses of the perfect crystal, for its lattice, in the DFT code (3 atoms): 20 s on 16 vCPUs (AMD EPYC).", "PBEsol single point, with a search for lower electronic states, in the DFT code, 4 runs (81 atoms): 78 to 132 s each on 8 vCPUs (AMD EPYC).", "RPBE stresses of the perfect crystal, for its lattice, in the DFT code (3 atoms): 19 s on 16 vCPUs (AMD EPYC).", "RPBE single point, with a search for lower electronic states, in the DFT code, 4 runs (81 atoms): 88 to 116 s each on 8 vCPUs (AMD EPYC).", "r²SCAN single point, with a search for lower electronic states, in the DFT code, 2 runs (180 atoms): 28 to 52 s each on one H200.", "r²SCAN single point, with a search for lower electronic states, in the DFT code, 4 runs (180 atoms): 529 to 1,128 s each on 16 vCPUs (AMD EPYC, Intel Xeon).", "PBEsol single point, with a search for lower electronic states, in the DFT code, 3 runs (180 to 432 atoms): 16 to 35 s each on one H100.", "PBEsol single point, with a search for lower electronic states, in the DFT code, 2 runs (180 atoms): 15 to 28 s each on one H200.", "RPBE single point, with a search for lower electronic states, in the DFT code, 4 runs (180 to 432 atoms): 20 to 32 s each on one H100.", "RPBE single point, with a search for lower electronic states, in the DFT code, 2 runs (180 atoms): 19 to 22 s each on one H200.", "r²SCAN single point, with a search for lower electronic states, in the DFT code, 4 runs (180 to 432 atoms): 49 to 82 s each on one H100.", "PBEsol single point, with a search for lower electronic states, in the DFT code, 2 runs (180 atoms): 295 to 361 s each on 16 vCPUs (Intel Xeon).", "RPBE single point, with a search for lower electronic states, in the DFT code (180 atoms): 1,670 s on 16 vCPUs (Intel Xeon).", "rev-vdW-DF2 stresses of the perfect crystal, for its lattice, in the DFT code (3 atoms): 36 s on 16 vCPUs (Intel Xeon).", "rev-vdW-DF2 single point, with a search for lower electronic states, in the DFT code, 2 runs (81 atoms): 104 to 112 s each on 8 vCPUs (AMD EPYC).", "r²SCAN relaxation (432 atoms): 14 s on one H100.", "rev-vdW-DF2 single point, with a search for lower electronic states, in the DFT code, 2 runs (432 atoms): 22 to 34 s each on one H100."]}